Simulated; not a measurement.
{"series": "Exchange of hydroxide, oxide or water for H₄SiO₄, to give Te(VI) with n × silicate, at a net charge of −1", "what_changes": "the number of ligands, n", "about": "These values are gathered from the members' own records, and the series may have further members that aren't given here. A pair of members is compared in the methods that have both. The methods disagree on it if two put it in opposite orders, each by more than any stated margin, and it's otherwise too close to tell if one is within that margin. Signs are counted likewise. A percentage is null where the mean size is within the margin. Agreement between methods doesn't show that they're right.", "quantities": [{"quantity": "log₁₀ K of exchange, with 12 outer waters", "methods_and_checks": ["Single points in def2-TZVPD and SMD water, with any CCSD(T) in a local approximation (DLPNO) and near its basis limit, on B3LYP-D4's structures and vibrations of the lowest forms that a learned potential proposed, at 25 °C. Any CCSD(T) has ωB97M-V's outer waters. All methods share their arrangements, which scatter by about 6 kJ/mol a solute, so small differences between members may be chance. We found too few measured constants of this sort to check it. As a rough guide, this is the check of our binding constants. Against 553 binding constants that were measured, or follow from measured constants, ωB97M-V's values with 12 outer waters were 2.5 powers of ten off on average (50% of their mean size), with a mean error of +1.8."], "members": [{"member": "n = 1", "note": "[TeO(OH)₅]⁻ + H₄SiO₄ ⇌ [TeO(H₃SiO₄)(OH)₄]⁻ + H₂O.", "ωB97M-V": -2.5, "PBE0-D3(BJ)": -3.0, "r²SCAN-D4": -3.8, "CCSD(T)": -2.5}, {"member": "n = 2", "note": "[TeO(H₃SiO₄)(OH)₄]⁻ + H₄SiO₄ ⇌ [TeO(H₃SiO₄)₂(OH)₃]⁻ + H₂O.", "ωB97M-V": 1.8, "PBE0-D3(BJ)": 2.2, "r²SCAN-D4": 0.7}], "agreement": {"margin": 0.5, "all methods": {"on_each_member's_sign": {"agree": 2, "disagree": 0}, "on_each_pair's_order": {"agree": 1, "disagree": 0}}, "PBE0-D3(BJ) against ωB97M-V": {"on_each_member's_sign": {"agree": 2, "disagree": 0}, "on_each_pair's_order": {"agree": 1, "disagree": 0}, "mean_difference": -0.05, "mean_absolute_difference_as_percent_of_the_mean_size": 20.9, "mean_absolute_difference_in_changes_between_members_as_percent_of_their_mean_size": 20.9}, "r²SCAN-D4 against ωB97M-V": {"on_each_member's_sign": {"agree": 2, "disagree": 0}, "on_each_pair's_order": {"agree": 1, "disagree": 0}, "mean_difference": -1.2, "mean_absolute_difference_as_percent_of_the_mean_size": 55.8, "mean_absolute_difference_in_changes_between_members_as_percent_of_their_mean_size": 4.7}}}, {"quantity": "log₁₀ K of exchange, with no outer waters", "methods_and_checks": ["Single points in def2-TZVPD and SMD water, with any CCSD(T) in a local approximation (DLPNO) and near its basis limit, on B3LYP-D4's structures and vibrations of the lowest forms that a learned potential proposed, at 25 °C. Each species' form was chosen by ωB97M-V, allowing for outer waters, and so needn't be its lowest without them, or in another method. We found too few measured constants of this sort to check it. As a rough guide, this is the check of our binding constants. Against 553 binding constants that were measured, or follow from measured constants, ωB97M-V's values with no outer waters were 9.3 powers of ten off on average (185% of their mean size), with a mean error of +9.3."], "members": [{"member": "n = 1", "note": "[TeO(OH)₅]⁻ + H₄SiO₄ ⇌ [TeO(H₃SiO₄)(OH)₄]⁻ + H₂O.", "ωB97M-V": 2.7, "PBE0-D3(BJ)": 3.1, "r²SCAN-D4": 2.8, "LC-ωPBE-D3(BJ)": 3.3, "CCSD(T)": 2.7}, {"member": "n = 2", "note": "[TeO(H₃SiO₄)(OH)₄]⁻ + H₄SiO₄ ⇌ [TeO(H₃SiO₄)₂(OH)₃]⁻ + H₂O.", "ωB97M-V": 0.6, "PBE0-D3(BJ)": 1.0, "r²SCAN-D4": 0.8, "LC-ωPBE-D3(BJ)": 1.3}], "agreement": {"margin": 0.5, "all methods": {"on_each_member's_sign": {"agree": 2, "disagree": 0}, "on_each_pair's_order": {"agree": 1, "disagree": 0}}, "PBE0-D3(BJ) against ωB97M-V": {"on_each_member's_sign": {"agree": 2, "disagree": 0}, "on_each_pair's_order": {"agree": 1, "disagree": 0}, "mean_difference": 0.4, "mean_absolute_difference_as_percent_of_the_mean_size": 24.2, "mean_absolute_difference_in_changes_between_members_as_percent_of_their_mean_size": 0.0}, "r²SCAN-D4 against ωB97M-V": {"on_each_member's_sign": {"agree": 2, "disagree": 0}, "on_each_pair's_order": {"agree": 1, "disagree": 0}, "mean_difference": 0.15, "mean_absolute_difference_as_percent_of_the_mean_size": 9.1, "mean_absolute_difference_in_changes_between_members_as_percent_of_their_mean_size": 4.8}, "LC-ωPBE-D3(BJ) against ωB97M-V": {"on_each_member's_sign": {"agree": 2, "disagree": 0}, "on_each_pair's_order": {"agree": 1, "disagree": 0}, "mean_difference": 0.65, "mean_absolute_difference_as_percent_of_the_mean_size": 39.4, "mean_absolute_difference_in_changes_between_members_as_percent_of_their_mean_size": 4.8}}}, {"quantity": "the product's shortest bond from the centre to that ligand, in Å", "methods_and_checks": ["B3LYP-D4 in C-PCM water, with no outer waters. Each species' form was chosen by ωB97M-V, allowing for outer waters, and so needn't be its lowest without them, or in another method."], "members": [{"member": "n = 1", "note": "In [TeO(H₃SiO₄)(OH)₄]⁻.", "B3LYP-D4": 2.013}, {"member": "n = 2", "note": "In [TeO(H₃SiO₄)₂(OH)₃]⁻.", "B3LYP-D4": 1.984}]}]}